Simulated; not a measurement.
{"formula": "BiInCl6", "space_group": "C2", "property": "refractive index and optical absorption", "method": {"name": "r²SCAN with spin–orbit coupling, by independent particles, with the shift that would give HSE06's gap without the coupling, and without excitons, local fields or phonons", "program": "dft", "known_error": "In our tests it missed 15 measured gaps of compounds of Tl, Pb or Bi by 0.4 eV on average, mostly too low, and eight refractive indices were 4% too high."}, "notes": ["Each transition is smeared by 0.1 eV, which limits how well an onset is placed.", "Local fields would lower the index and the absorption most for light polarised perpendicular to its layers. In our tests on four layered semiconductors, that index less the one within the layers was 0.2 to 0.6 too high, so a large birefringence may be half the real one, and a small one many times too small or of the wrong sign.", "The remaining notes are on the crystal's structure and ground state.", "Without spin–orbit coupling, the gap in r²SCAN+rVV10 of a compound of Pb, Bi or Po can be far wider than the real one, as it is in PbTe and Bi₂Te₃.", "With spin–orbit coupling a gap in r²SCAN+rVV10 is usually too narrow, so it needn't be nearer the real one than the gap without."], "structure": {"cell": {"a": 6.697, "b": 11.622, "c": 6.297, "beta": 110.55}, "sites": [["Bi", "2a", 0, 0, 0], ["In", "2a", 0, 0.3318, 0], ["Cl", "4c", 0.2299, 0.1769, 0.2536], ["Cl", "4c", 0.2297, 0.3342, 0.7562], ["Cl", "4c", 0.24, 0.4852, 0.2495]], "relaxed_in": "r²SCAN+rVV10", "starting_structure": "a calculated one from the Open Quantum Materials Database"}, "values": {"refractive_index_at_long_wavelengths": 1.98, "electronic_permittivity": 3.93, "refractive_index_at_589_nm": 2.06, "refractive_index_at_589_nm_by_polarisation": {"perpendicular to the ab plane": 2.01, "along a": 2.08, "along b": 2.09}, "birefringence_at_long_wavelengths": 0.065, "birefringence_at_589_nm": 0.073, "abbe_number": 16, "onset_of_direct_absorption_at_1_per_μm_eV": 3.85, "onset_above_band_gap_eV": 0.07, "onset_of_direct_absorption_at_10_per_μm_eV": 3.86, "direct_absorption_at_589_nm_per_μm": 0, "efficiency_of_an_ideal_solar_cell_0.5_μm_thick_by_direct_absorption_percent": 0.2}, "ground_state": {"method": "r²SCAN+rVV10", "program": "dft", "energy_above_hull_meV_per_atom": 17, "magnetic_order": "none"}, "notes_on_the_results": {"notes": ["Every transition is moved up by 0.60 eV, which without the coupling would make the least direct gap 4.73 eV, as in HSE06. The coupling narrows r²SCAN's least direct gap by 0.88 eV, to 3.24 eV, which the shift makes 3.85 eV. It narrows r²SCAN's band gap by 0.80 eV, and the same change turns the 4.58 eV in HSE06 into 3.78 eV.", "Up to 11 eV, the mean ε₂, smoothed by 0.1 eV, has 5 peaks, of which the lowest in energy and the most prominent are 4.1 at 4.1 eV, 4.2 at 6.2 eV, 5.2 at 7.1 eV and 3.9 at 9.9 eV.", "Without the coupling, by the same functional and shift, absorption would reach 1 per μm at 4.73 eV, which is 0.15 eV above its band gap of 4.58 eV; the index at 589 nm would be 2.01; the Abbe number would be 22.7; a film's efficiency would be 0.0%.", "HSE06's own gap with the coupling is 3.67 eV, where this spectrum takes 3.78."]}, "run_times": {"this_property": ["r²SCAN single point, 2 runs (8 atoms): 6 s (36 k-points) and 14 s (180 k-points) on 4 vCPUs (AMD EPYC).", "r²SCAN single point with band energies, 3 runs (8 atoms, 36 k-points): from 9 s (bands at 32 k-points) to 36 s (bands at 98 k-points) on 4 vCPUs, summing to 64 s.", "HSE06 single point with band energies (8 atoms, 3×3×3 k-mesh, bands at 9 k-points): 19 s on 16 vCPUs (Intel Xeon).", "r²SCAN+SOC single point with band energies (8 atoms, 36 k-points, with a search for the band edges over many further k-points): 16 s on 16 vCPUs (Intel Xeon).", "r²SCAN+SOC single point with independent-particle optics (8 atoms, 80 k-points, 2,160-point k-mesh for the optics, 154 bands): 7.6 min on 16 vCPUs (Intel Xeon).", "r²SCAN single point with independent-particle optics (8 atoms, 80 k-points, 2,160-point k-mesh for the optics, 77 bands): 1.8 min on 16 vCPUs (Intel Xeon).", "r²SCAN single point with independent-particle optics (8 atoms, 80 k-points, 77 bands, k·p interpolation between the k-points): 69 s on 4 vCPUs (Intel Xeon).", "Together these used 2.8 vCPU-hours."]}}